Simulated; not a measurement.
{"formula": "Gd2GeO5", "space_group": "C2/c", "property": "lattice thermal conductivity", "of": {"temperature_K": 600}, "method": {"name": "the phonons' Boltzmann equation with three-phonon, four-phonon and isotope scattering but none by spins, and wave-like tunnelling between branches, on forces from r²SCAN", "program": "The DFT code, phono3py 4.13 and FourPhonon 1.3, with our own scripts for the force constants", "known_error": "In our test of r²SCAN near 300 K on 7 crystals with such strongly damped phonons, it was typically a factor of 1.4 from the measured value, and mostly too low. None of those was a metal or a magnet, or held hydrogen."}, "notes": ["The crystal is taken as perfectly ordered, and any mixing of its elements on one kind of site, as in a solid solution, would usually lower the conductivity, and greatly if their masses differ widely.", "The conductivity is a mean over directions, for the perfect lattice as it is at 0 K, whether or not that survives to this temperature.", "The force constants were fitted to the forces in 70 randomly displaced supercells, with Born charges found by perturbation theory with PBEsol, on the crystal as relaxed in that.", "The forces are those of the antiferromagnetic state that was calculated, at 0 K. Heat that the spins carry is left out, and so is their scattering of phonons. That scattering would lower the lattice's part, above all where the spins are disordered. In our test at 300 K, MnF₂, MnO and MnTe, and NiO and Fe₂O₃ with a U, came out at 0.7 to 1.4 times their measured conductivities, but Cr₂O₃ at 3.4 times.", "The strongest bonds set the cubic forces' share, which says little of a loosely held atom.", "The carriers' medians are weighted by the heat that each mode carries, and that of the free path needn't be the product of the other two. These medians follow whichever modes still carry the heat, so more scattering can raise them.", "Branches are counted from the lowest at each wavevector.", "The phonons' mesh has 210 wavevectors, and a listed mode's share of the heat is that of all its equivalent wavevectors together. The modes nearest Γ also stand for the longer waves that the mesh misses, so their shares, and those of the lowest frequencies, depend on the mesh. The four-phonon rates are sampled at random, so the lifetime and share of a mode that is scattered mostly that way can be far off.", "Tunnelling between branches is in the conductivity, and is left out of the shares of the heat and of the medians.", "An element's sites are numbered in the order in which the structure lists them.", "The heat capacity and the diffusivity too are the vibrations' alone.", "Wavevectors q are in the reciprocal axes of the conventional cell.", "The remaining notes are on the crystal's structure and ground state.", "The gap in r²SCAN is typically 20 to 30% too narrow, by our tests.", "r²SCAN can choose the wrong magnetic order, or give one to a crystal that really has none."], "caution": "Some of these results are doubtful; see the notes after them.", "values": {"conductivity_W_per_m_K": 1.5, "conductivity_by_axis_W_per_m_K": {"a": 1.6, "b": 1.5, "c": 1.6}, "principal_conductivities_W_per_m_K": [1.5, 1.5, 1.6], "isotopically_pure_conductivity_W_per_m_K": 1.5, "conductivity_in_100_nm_grains_W_per_m_K": 1.4, "conductivity_by_axis_within_one_100_nm_grain_W_per_m_K": {"a": 1.4, "b": 1.4, "c": 1.4}, "frequency_below_which_heat_is_carried_in_100_nm_grains_cm-1": {"50%": 50, "90%": 284}, "percent_of_heat_by_the_lowest_three_branches_in_100_nm_grains": 59, "lattice_thermal_diffusivity_mm2_per_s": 0.58, "isochoric_heat_capacity_MJ_per_m3_K": 2.63, "heat_carriers": {"median_free_path_nm": 9.3, "median_speed_km_per_s": 2.3, "median_lifetime_ps": 3.7, "percent_of_heat_capacity_that_carries_half_the_heat": 0.58}, "frequency_below_which_heat_is_carried_cm-1": {"50%": 42, "90%": 197}, "percent_of_heat_by_frequency_cm-1": {"0 to 50": 58, "50 to 100": 23, "100 to 150": 6, "150 to 200": 2, "200 to 250": 1, "250 to 300": 1, "300 to 350": 1, "350 to 400": 1, "400 to 450": 1, "over 450": 4}, "percent_of_heat_by_branch": {"1": 24, "2": 32, "3": 10, "4": 5, "5": 3, "6": 2, "7 to 96": 25}, "modes_that_carry_the_most_heat": [{"branch": 2, "at": "q = (0, 0, 1/5)", "equivalent_wavevectors": 2, "frequency_cm-1": 22, "speed_km_per_s": 3.4, "lifetime_ps": 32, "percent_of_heat": 5.9}, {"branch": 2, "at": "q = (1/3, 0, −1/5)", "equivalent_wavevectors": 2, "frequency_cm-1": 21, "speed_km_per_s": 2.8, "lifetime_ps": 30, "percent_of_heat": 3.8}, {"branch": 2, "at": "q = (0, 1/7, 0)", "equivalent_wavevectors": 2, "frequency_cm-1": 20, "speed_km_per_s": 2.8, "lifetime_ps": 30, "percent_of_heat": 3.6}, {"branch": 1, "at": "q = (0, 1/7, 1/5)", "equivalent_wavevectors": 4, "frequency_cm-1": 26, "speed_km_per_s": 3.1, "lifetime_ps": 12, "percent_of_heat": 3.3}, {"branch": 1, "at": "q = (1/3, 0, 0)", "equivalent_wavevectors": 2, "frequency_cm-1": 24, "speed_km_per_s": 2.6, "lifetime_ps": 23, "percent_of_heat": 2.7}, {"branch": 2, "at": "q = (1/3, 0, 0)", "equivalent_wavevectors": 2, "frequency_cm-1": 27, "speed_km_per_s": 3.4, "lifetime_ps": 14, "percent_of_heat": 2.6}, {"branch": 2, "at": "q = (1/3, 1/7, −1/5)", "equivalent_wavevectors": 4, "frequency_cm-1": 30, "speed_km_per_s": 2.6, "lifetime_ps": 12, "percent_of_heat": 2.4}, {"branch": 2, "at": "q = (0, 1/7, 1/5)", "equivalent_wavevectors": 4, "frequency_cm-1": 31, "speed_km_per_s": 2.9, "lifetime_ps": 7.9, "percent_of_heat": 1.7}], "heat_capacity_weighted_anharmonic_linewidth_percent_of_frequency": 5.2, "cubic_forces_at_classical_thermal_displacements_percent_of_harmonic": 22, "four_phonon_percent_of_heat_carrying_phonons_scattering": 20, "tunnelling_percent_of_conductivity": 37}, "structure": {"cell": {"a": 15.022, "b": 6.914, "c": 10.613, "beta": 121.88}, "sites": [["Gd", "8f", 0.0351, 0.2434, 0.4636], ["Gd", "8f", 0.1381, 0.1296, 0.8358], ["Ge", "8f", 0.1839, 0.4064, 0.3095], ["O", "8f", 0.0171, 0.0965, 0.8978], ["O", "8f", 0.0848, 0.4987, 0.6388], ["O", "8f", 0.1163, 0.2036, 0.3199], ["O", "8f", 0.198, 0.1513, 0.674], ["O", "8f", 0.203, 0.4299, 0.9473]], "relaxed_in": "r²SCAN", "starting_structure": "a calculated one from the Open Quantum Materials Database"}, "ground_state": {"method": "r²SCAN", "program": "dft", "energy_above_hull_meV_per_atom": 0, "magnetic_order": "antiferromagnetic"}, "notes_on_the_results": {"notes": ["The direction of the lowest principal value lies 28° from the normal to a and b.", "The conductivity would be 17% higher without four-phonon scattering, and unchanged in the relaxation-time approximation.", "Our own correction for the longest sound waves, which phono3py's mesh samples poorly, gives 10% of the conductivity.", "The grains' walls are taken to scatter every phonon. The conductivity in grains includes 0.57 W/(m K) of tunnelling, which was calculated again with the walls' scattering added to the modes' widths. The values by axis within one grain include tunnelling.", "Tunnelling isn't calculated again for the mean values without four-phonon scattering and with one isotope of each element, but is held at 0.57 W/(m K).", "By the fitted force constants, the lowest optical mode at Γ is 43 cm⁻¹, with 71% of its kinetic energy on Gd (58% on Gd2 and 13% on Gd1) and 20% on O (13% on O5); and the lowest mode of the waves that double the cell, at q = (1, 0, 1/2), is 33 cm⁻¹, with 71% of its kinetic energy on Gd (50% on Gd2 and 20% on Gd1), 17% on O and 12% on Ge. Under 40 cm⁻¹ the fit can be off by tens of cm⁻¹, and can hide a weak instability. A mode can be low because its atoms are heavy, so these shares needn't show which atom is held most loosely.", "At 600 K its phonons are strongly damped. Heat then also shifts their frequencies, which is left out, and can change the value by a third or more.", "A separate calculation of its harmonic spectrum, by frozen waves, found no imaginary mode at its own wavevectors."]}, "run_times": {"this_property": ["Drawing of randomly displaced supercells: 5 s on 4 vCPUs (AMD EPYC).", "r²SCAN single point, 74 runs (spin-polarised): from 26 s (96 atoms, 2 k-points) to 3.0 min (160 atoms, 6 k-points) on 16 vCPUs (AMD EPYC), summing to 79 min.", "PBEsol single point (32 atoms, 24 k-points, spin-polarised): 49 s on 4 vCPUs (AMD EPYC).", "PBEsol single point (32 atoms, 100 k-points, spin-polarised): 50 s on 16 vCPUs (AMD EPYC).", "PBEsol relaxation (32 atoms, 24 k-points, spin-polarised, 6 steps): 34 s on 16 vCPUs (AMD EPYC).", "PBEsol single point with band energies, 2 runs (32 atoms, 100 k-points, spin-polarised): 59 s (bands at 16 k-points) and 89 s (bands at 65 k-points) on 16 vCPUs (AMD EPYC).", "PBEsol DFPT permittivity and Born charges with their ground state (32 atoms, 24 k-points, further k-points of its own for the field's response, spin-polarised): 1.9 min on 16 vCPUs (AMD EPYC).", "phono3py and FourPhonon, phonon Boltzmann transport with three-phonon scattering and randomly sampled four-phonon processes, after a fit of force constants to given forces (32 atoms, 210 three-phonon q-points): 15 min on 16 vCPUs (AMD EPYC).", "Together these used 27 vCPU-hours."]}}